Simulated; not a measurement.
{"formula": "Cs2MgGe3Se8", "space_group": "P2_12_12_1", "property": "the gap and the moments in a hybrid functional", "method": {"name": "a hybrid functional, starting from the crystal as relaxed in r²SCAN+rVV10", "program": "dft", "settings": {"hybrid": "r2SCANh"}, "run_in": "r²SCANh", "as_run": ["The DFT code calculated the crystal as relaxed in r²SCAN+rVV10, with no atom moved, in r²SCANh, which has 10% exact exchange at every range, with the rest of exchange and correlation from r²SCAN."], "in_general": "Bands and any moments are made self-consistent in the hybrid from the ground state's magnetic order, with atoms held and without spin–orbit coupling. The less a crystal screens, the more exact exchange it needs. In our tests against 125 nonmagnetic solids' measured gaps, HSE06 was mostly nearer where PBE0 gave under 5 eV, which averaged 0.5 too wide. PBE0 was nearer above. Beyond 6.5 eV both fell short. The DFT code gives the levels and the moments, and our own scripts find the band edges among them."}, "notes": ["The DFT code calculated the crystal as relaxed in r²SCAN+rVV10, with no atom moved, in r²SCANh, which has 10% exact exchange at every range, with the rest of exchange and correlation from r²SCAN."], "values": {"band_gap_by_r²SCANh_in_eV": 2.49}, "structure": {"cell": {"a": 7.677, "b": 12.608, "c": 17.796}, "sites": [["Cs", "4a", 0.2292, 0.1865, 0.3487], ["Cs", "4a", 0.243, 0.122, 0.947], ["Mg", "4a", 0.0151, 0.0013, 0.6531], ["Ge", "4a", 0.0136, 0.5252, 0.3459], ["Ge", "4a", 0.2363, 0.5527, 0.6767], ["Ge", "4a", 0.241, 0.5614, 0.0168], ["Se", "4a", -0.0026, 0.4007, 0.4496], ["Se", "4a", 0.0066, 0.9105, 0.2632], ["Se", "4a", 0.0074, 0.1247, 0.7679], ["Se", "4a", 0.0145, 0.1226, 0.5361], ["Se", "4a", 0.2203, 0.3688, 0.6409], ["Se", "4a", 0.2321, 0.1324, 0.151], ["Se", "4a", 0.2342, 0.3774, 0.0512], ["Se", "4a", 0.2397, 0.3703, 0.8427]], "relaxed_in": "r²SCAN+rVV10", "starting_structure": "a measured one from the Crystallography Open Database"}, "notes_on_the_results": {"notes": ["Band gap (r²SCANh): 2.49 eV, direct, at Γ. r²SCAN+rVV10's own gap is 1.88 eV, and direct."]}, "run_times": {"this_calculation": ["r²SCANh single point with band energies (56 atoms, 4 k-points, bands at 3 k-points): 4.8 min on 32 vCPUs (Intel Xeon)."]}}